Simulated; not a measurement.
{"formula": "ThZnAsN", "space_group": "R-3m", "property": "spin–orbit splittings at the band edges", "method": {"name": "r²SCAN with spin–orbit coupling", "program": "dft", "known_error": "In our tests on 11 semiconductors with no atom heavier than tellurium, r²SCAN's split-off energies were typically 5% under the measured ones (in Carrier and Wei, arXiv:cond-mat/0403409), while its gaps are usually too narrow, and its spin splittings have had only one test against measurement (Sakano et al., arXiv:1205.3005)."}, "notes": ["The bands, and so the gap, were made self-consistent with spin–orbit coupling, with no atom moved.", "The crystal has an inversion, which with time reversal keeps every level twofold, so no band's spins are split.", "Coordinates of k are in the reciprocal axes of the conventional cell."], "structure": {"cell": {"a": 4.067, "c": 32.103}, "sites": [["Th", "6c", 0, 0, 0.1215], ["Zn", "6c", 0, 0, 0.3045], ["As", "6c", 0, 0, 0.3862], ["N", "6c", 0, 0, 0.1946]], "relaxed_in": "r²SCAN", "starting_structure": "a calculated one, made by putting other elements into a structure from the Materials Project or the Crystallography Open Database and relaxing it with the learned potential PET-OMat"}, "values": {"r²SCAN_gap_without_the_coupling_eV": 0.97, "r²SCAN_gap_with_the_coupling_eV": 0.88, "valence_top_at": "zone-boundary point k = (0, 0, 1.5)", "conduction_bottom_at": "Γ", "valence_spin_splitting_meV": 0, "valence_spin_splitting_coefficient_α_eV_Å": 0, "conduction_spin_splitting_meV": 0, "conduction_spin_splitting_coefficient_α_eV_Å": 0}, "ground_state": {"method": "r²SCAN", "program": "dft", "energy_above_hull_meV_per_atom": 0, "magnetic_order": "none"}, "notes_on_the_results": {"notes": ["Without the coupling, neither edge is a threefold level that lies clear of the other bands, so no split-off energy is given.", "The remaining notes are on the crystal's structure and ground state.", "At its size, the gap in r²SCAN is typically 20 to 40% too narrow, by our tests, and can be under half the real one."]}, "run_times": {"this_property": ["r²SCAN+SOC single point with band energies (8 atoms, 98 k-points, with a search for the band edges over many further k-points): 9 s on 16 vCPUs (AMD EPYC)."]}}